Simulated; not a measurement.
{"formula": "Ag3NSeO3", "space_group": "R3c", "property": "point defect", "of": {"defect": "O vacancy"}, "method": {"name": "DD-RSH-CAM supercell at one k-point, with the atoms held where r²SCAN left them after a search in PBEsol, and corrected for its size", "program": "VASP 6.6.1, with our DFT code for the band gap and the permittivities, and pydefect 0.10.1 for the correction", "known_error": "Seven anion vacancies' levels were 0.2 eV from measured ones on average."}, "notes": ["Charges from +2 to 0 were calculated, in a supercell of 64 atoms whose images lie 10.5 Å apart. There, at one mean-value k-point, away from Γ, VASP relaxed four defect structures with PBEsol, and then, with r²SCAN, the best at each charge that the defect held. A relaxation stops, often at its first step in the second functional, once it is predicted to gain under 4 meV more in the first or 8 meV in the second, and that gain is counted. One that runs out of steps may have up to 50 meV left. The size correction (after Kumagai and Oba) uses a static permittivity of 8.1 to 10.6 by axis.", "In our tests on nine oxides of Zn, Cd or main-group metals, DD-RSH-CAM's gap was always wider than the measured one, by 0.7 eV on average. So this gap may be too wide, and levels may lie nearer one edge or both than is given.", "The remaining notes are on the crystal's structure and ground state.", "r²SCAN puts Cu's and Ag's filled d levels too high, so such a compound's gap is typically 0.8 to 1.5 eV too narrow, and can close."], "caution": "Some of these results are doubtful; see the notes after them.", "structure": {"cell": {"a": 8.462, "c": 11.555}, "sites": [["Ag", "18b", 0.0609, 0.2614, 0], ["N", "6a", 0, 0, 0.068], ["Se", "6a", 0, 0, 0.2174], ["O", "18b", 0.0733, 0.2086, 0.2726]], "relaxed_in": "r²SCAN", "starting_structure": "a measured one from the Crystallography Open Database"}, "values": {"host_band_gap_eV": 2.58, "stable_charges": [0], "further_charges_may_be_stable": true, "transition_levels": []}, "ground_state": {"method": "r²SCAN", "program": "our DFT code", "energy_above_hull_meV_per_atom": 327, "magnetic_order": "none"}, "notes_on_the_results": {"notes": ["VASP then ran DD-RSH-CAM on one of the defect's structures and on the perfect cell, with the atoms held. Those are the states that were stable in r²SCAN or might become so, and the hybrid hasn't tested any other charge. The valence-band top is the perfect cell's highest level, moved by r²SCAN's step from its k-point to the true top, and the gap of 2.6 eV is DD-RSH-CAM's by our DFT code. DD-RSH-CAM's share of exact exchange falls from 100% at short range to 20% at long range, which is the inverse of the crystal's electronic permittivity, and is half way between at 0.4 Å.", "The defect is neutral at every Fermi level, with no level found in the gap. No positive state was found to be stable in the gap. No negative state was found to be stable in the gap.", "Counting from the valence-band top, the study from r²SCAN's energies, in HSE06's gap of 1.9 eV, has no level in the gap.", "At a charge of 0, its nearest Se (at first 1.68 Å away) moves about 0.3 Å inwards.", "At a charge of 0, DD-RSH-CAM leaves a force of 1.9 eV/Å, net of any in the perfect cell, on an atom, so that state might gain up to some tenths of an eV by relaxing.", "No run was made at a negative charge, since the search stops where PBEsol shows no level of the defect's own for more electrons, so such a state isn't ruled out.", "The study in r²SCAN has these doubts, which the hybrid hasn't tested. At a charge of +2, the Se that has lost its O may regain a fourth bond by sharing an anion from nearby. Two thirds of such vacancies relaxed to that form in our runs, but no starting structure had it, and this one may have missed it. Of eight that missed it and were repeated in a larger supercell, two reached it there, in zircon-type YVO₄ and ScVO₄, and their energies fell by 1.7 and 1.0 eV. So here the energy at +2 may be too high, and a level too low or missing."]}, "run_times": {"this_property": ["Our DFT code, r²SCAN DFPT permittivity and Born charges with their ground state (16 atoms, 108 k-points, further k-points of its own for the field's response): 73 s on 16 vCPUs (AMD EPYC).", "Our DFT code, RPA@r²SCAN dielectric matrix at one q-point with its ground state (16 atoms, 4 k-points, 996 empty bands, 150 eV screening cutoff): 23 s on 16 vCPUs (AMD EPYC).", "Our DFT code, DD-RSH-CAM single point (16 atoms, 80 k-points): 1.8 min on 16 vCPUs (AMD EPYC).", "Our DFT code, r²SCAN single point (16 atoms, 50 k-points): 12 s on 4 vCPUs (AMD EPYC).", "Our DFT code, HSE06 single point (16 atoms, 80 k-points): 56 s on 16 vCPUs (AMD EPYC).", "Our DFT code, r²SCAN single point with band energies (16 atoms, 108 k-points, bands at 4 k-points): 10 s on 4 vCPUs (AMD EPYC).", "Our DFT code, r²SCAN DFPT Γ-point phonons, permittivity and Born charges with their ground state (16 atoms, 108 k-points, further k-points of its own for the field's response): 1.9 min on 16 vCPUs (AMD EPYC).", "pydefect, finite-size charge corrections, 3 runs: 2 to 3 s each on 4 vCPUs (AMD EPYC), summing to 8 s.", "Its runs, timed or not, include those on the perfect crystal, and the semilocal search for the defect's structures."]}}